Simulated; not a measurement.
{"formula": "CuZn2AlTe4", "space_group": "I-42m", "property": "phonon spectrum", "method": {"name": "harmonic phonons by finite displacements in r²SCAN+rVV10", "program": "The DFT code for the forces and phonopy 4.13 for the interpolation, with our own scripts for the force constants and sums", "known_error": "In our tests of r²SCAN on insulators without moments, the highest optical frequency at Γ, without any longitudinal shift, was typically 1.3% from the measured one (91 crystals) and the entropy at 298 K 1.2% (62), with nine in ten within about 6 and 4%, but one soft polar mode was 30% too low."}, "notes": ["The force constants are from frozen waves at 4 distinct wavevectors, on a superlattice that is at least 12 Å across.", "The LO–TO splitting is from Born charges and ε∞ found by perturbation theory with r²SCAN.", "The optical frequencies at Γ are without the shift of the longitudinal modes.", "The sums over the modes are given whether or not the crystal survives to each temperature, and leave out anharmonicity and thermal expansion.", "An instability between the calculated wavevectors could be missed, as could a weak one to a uniform strain.", "The Debye temperature is that of a Debye spectrum with the same mean frequency, and can lie far from the usual one, which rests on the sound waves.", "The dispersion's lines are in the reciprocal axes of the conventional cell, and run from Γ up to the wave that doubles the primitive cell. A point with * is interpolated, which is least sure for the lowest branches, and can make a real mode imaginary. At ζ = 0 the longitudinal modes have their shift for that direction.", "Wavevectors q are in the reciprocal axes of the conventional cell.", "The values leave out spin–orbit coupling.", "The remaining notes are on the crystal's structure and ground state.", "r²SCAN+rVV10 puts Cu's and Ag's filled d levels too high, so such a compound's gap is typically 0.6 to 1.1 eV too narrow, and can close.", "With spin–orbit coupling a gap in r²SCAN+rVV10 is usually too narrow, so it needn't be nearer the real one than the gap without."], "structure": {"cell": {"a": 6.049, "c": 12.053}, "sites": [["Cu", "2a", 0, 0, 0], ["Zn", "4d", 0, 0.5, 0.25], ["Al", "2b", 0, 0, 0.5], ["Te", "8i", 0.2457, 0.2457, 0.1226]], "relaxed_in": "r²SCAN+rVV10", "starting_structure": "a calculated one from the Alexandria database"}, "values": {"has_imaginary_modes": false, "highest_frequency_cm-1": 321, "optical_frequencies_at_gamma_cm-1": [58, 58, 71, 80, 80, 83, 132, 138, 149, 153, 153, 166, 178, 178, 180, 180, 184, 188, 307, 308, 308], "highest_longitudinal_frequency_at_gamma_cm-1": 321, "frequencies_at_zone_boundary_cm-1": {"q = (1/2, 1/2, 0)": [42, 43, 46, 47, 50, 55, 75, 79, 115, 120, 137, 141, 160, 162, 165, 176, 177, 180, 182, 183, 192, 310, 312, 320], "q = (0, 0, 1)": [48, 48, 52, 52, 55, 62, 62, 66, 97, 99, 147, 150, 158, 158, 168, 176, 176, 180, 182, 182, 201, 317, 317, 318], "q = (1/2, 0, 1/2)": [50, 51, 59, 61, 62, 70, 83, 83, 102, 103, 126, 134, 157, 163, 166, 177, 178, 179, 181, 190, 192, 298, 314, 320]}, "dispersion_cm-1": {"(ζ, 0, 0)": {"ζ = 0": [0, 0, 0, 58, 58, 71, 80, 81, 83, 132, 138, 149, 153, 154, 166, 178, 179, 180, 184, 188, 190, 307, 308, 321], "ζ = 1/4*": [30, 35, 49, 61, 63, 66, 74, 80, 85, 128, 130, 143, 156, 160, 163, 178, 179, 179, 182, 188, 191, 302, 311, 320], "ζ = 1/2*": [51, 52, 54, 56, 70, 75, 79, 80, 95, 116, 117, 136, 156, 164, 165, 178, 178, 180, 180, 188, 191, 298, 314, 319], "ζ = 3/4*": [51, 51, 56, 57, 60, 67, 68, 73, 102, 104, 130, 142, 157, 164, 167, 178, 179, 181, 181, 186, 193, 308, 316, 318], "ζ = 1": [48, 48, 52, 52, 55, 62, 62, 66, 97, 99, 147, 150, 158, 158, 168, 176, 176, 180, 182, 182, 201, 317, 317, 318]}, "(ζ, ζ, 0)": {"ζ = 0": [0, 0, 0, 58, 58, 71, 80, 81, 83, 132, 138, 149, 153, 154, 166, 178, 179, 180, 184, 188, 190, 307, 308, 321], "ζ = 1/8*": [18, 24, 38, 58, 64, 66, 76, 79, 85, 131, 134, 146, 155, 158, 164, 178, 179, 180, 182, 188, 190, 304, 310, 320], "ζ = 1/4*": [32, 46, 55, 61, 61, 70, 70, 76, 83, 130, 131, 140, 158, 161, 163, 178, 180, 180, 181, 187, 190, 302, 314, 317], "ζ = 3/8*": [43, 47, 49, 53, 57, 59, 68, 82, 99, 130, 134, 138, 160, 161, 165, 178, 178, 180, 182, 183, 191, 306, 314, 319], "ζ = 1/2": [42, 43, 46, 47, 50, 55, 75, 79, 115, 120, 137, 141, 160, 162, 165, 176, 177, 180, 182, 183, 192, 310, 312, 320]}, "(0, 0, ζ)": {"ζ = 0": [0, 0, 0, 58, 58, 71, 80, 80, 83, 132, 138, 149, 153, 153, 166, 178, 178, 180, 180, 188, 198, 308, 308, 318], "ζ = 1/4*": [15, 15, 26, 58, 58, 68, 78, 78, 81, 134, 139, 144, 154, 154, 167, 178, 178, 180, 180, 187, 199, 310, 310, 318], "ζ = 1/2*": [30, 30, 51, 57, 57, 63, 71, 71, 76, 132, 139, 144, 156, 156, 168, 178, 178, 181, 181, 184, 200, 313, 313, 318], "ζ = 3/4*": [42, 42, 55, 55, 57, 65, 65, 66, 79, 116, 144, 148, 158, 158, 168, 177, 177, 181, 182, 182, 201, 315, 315, 318], "ζ = 1": [48, 48, 52, 52, 55, 62, 62, 66, 97, 99, 147, 150, 158, 158, 168, 176, 176, 180, 182, 182, 201, 317, 317, 318]}}, "density_of_states": {"bin_width_cm-1": 20, "percent_of_modes": [0, 2, 16, 14, 3, 3, 10, 5, 20, 14, 0, 0, 0, 0, 1, 12, 0]}, "mean_frequency_cm-1": 145, "mean_frequency_by_element_cm-1": {"Cu": 125, "Zn": 140, "Al": 284, "Te": 117}, "debye_temperature_of_the_mean_frequency_K": 278, "widest_gap_cm-1": 97, "branch_groups": [{"branches": 15, "range_cm-1": [0, 168], "kinetic_energy_percent": {"Te": 62, "Cu": 19, "Zn": 17}}, {"branches": 6, "range_cm-1": [176, 201], "kinetic_energy_percent": {"Zn": 57, "Te": 40}}, {"branches": 3, "range_cm-1": [298, 321], "kinetic_energy_percent": {"Al": 88, "Te": 11}}], "zero_point_energy_meV_per_atom": 26.9, "vibrational_free_energy_meV_per_atom": {"50 K": 26, "100 K": 20, "200 K": -4, "298 K": -39, "600 K": -190, "1000 K": -449}, "vibrational_entropy_J_per_K_mol_atoms": {"50 K": 6.1, "100 K": 15.6, "200 K": 29.6, "298 K": 38.8, "600 K": 55.7, "1000 K": 68.4}, "isochoric_heat_capacity_J_per_K_mol_atoms": {"50 K": 9.8, "100 K": 17.4, "200 K": 22.4, "298 K": 23.7, "600 K": 24.6, "1000 K": 24.8}, "isochoric_specific_heat_at_298_K_J_per_g_K": 0.259, "mean_on_site_force_constant_N_per_m": {"Cu": 68, "Zn": 88, "Al": 138, "Te": 131}, "rms_displacement_along_one_axis_at_298_K_Å": {"Cu": 0.127, "Zn": 0.12, "Al": 0.106, "Te": 0.101}, "rms_displacement_along_one_axis_at_0_K_Å": {"Cu": 0.052, "Zn": 0.049, "Al": 0.054, "Te": 0.039}, "rms_displacement_by_axis_at_298_K_Å": {"Cu": {"c": 0.126, "perpendicular to c": 0.127}, "Zn": {"c": 0.12, "perpendicular to c": 0.12}, "Al": {"c": 0.104, "perpendicular to c": 0.106}, "Te": {"c": 0.101, "perpendicular to c": 0.101}}}, "ground_state": {"method": "r²SCAN+rVV10", "program": "dft", "energy_above_hull_meV_per_atom": 0, "magnetic_order": "none"}, "notes_on_the_results": {"notes": ["The zone's boundary is listed only where a wave doubles the cell. The softest mode there has 63% of its kinetic energy on Te, 25% on Zn and 10% on Cu."]}, "run_times": {"this_property": ["r²SCAN+rVV10 single point, 21 runs: from 13 s (8 atoms, 128 k-points) to 2.6 min (16 atoms, 64 k-points) on 4 vCPUs, summing to 19 min.", "r²SCAN+rVV10 single point, 14 runs: from 7 s (8 atoms, 128 k-points) to 29 s (16 atoms, 64 k-points) on 16 vCPUs (AMD EPYC), summing to 3.8 min.", "r²SCAN DFPT permittivity and Born charges with their ground state (8 atoms, 75 k-points, 7×7×7 k-mesh for the density and further k-points of its own for the field's response): 41 s on 16 vCPUs (AMD EPYC).", "phonopy, phonon spectrum and thermal properties from given force constants (8 atoms): 2 s on 4 vCPUs (AMD EPYC).", "phonopy, phonon density of states from given force constants (8 atoms): 2 s on 4 vCPUs (AMD EPYC).", "phonopy, phonon dispersion from given force constants (8 atoms): 2 s on 4 vCPUs (AMD EPYC).", "Together these used 2.5 vCPU-hours."]}}